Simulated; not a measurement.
{"formula": "ScSi4B18C", "space_group": "C2/m", "property": "band gap under pressure", "method": {"name": "r²SCAN, from cells of slightly less and more volume with the shape and atoms relaxed, at 0 K", "program": "dft", "known_error": "In our tests of r²SCAN on nine mostly stiff crystals without moments, the gap's dE/d ln V was on average 1.0 eV from the measured one and its dE/dP 7 meV per GPa, though a soft crystal's error per GPa can be many times that."}, "notes": ["The remaining notes are on the crystal's structure and ground state.", "In an intermetallic compound, boride, carbide or silicide of a transition metal, the gap in r²SCAN can be too wide as well as too narrow."], "caution": "Some of these results are doubtful; see the notes after them.", "values": {"gap_slope_with_pressure_meV_per_GPa": 2.2, "gap_slope_with_log_volume_eV": -0.41, "least_direct_gap_slope_with_log_volume_eV": -0.26, "hydrostatic_bulk_modulus_GPa": 184}, "structure": {"cell": {"a": 12.193, "b": 9.961, "c": 7.83, "beta": 104.95}, "sites": [["Sc", "4e", 0.25, 0.25, 0], ["Si", "4i", 0.0715, 0, 0.9273], ["Si", "4i", 0.2357, 0, 0.1572], ["Si", "8j", 0.0403, 0.1932, 0.7575], ["B", "4i", 0.376, 0, 0.0627], ["B", "4i", 0.4881, 0, 0.7694], ["B", "8j", 0.035, 0.356, 0.9135], ["B", "8j", 0.1101, 0.41, 0.1265], ["B", "8j", 0.118, 0.2045, 0.393], ["B", "8j", 0.142, 0.3705, 0.4881], ["B", "8j", 0.1574, 0.2192, 0.6246], ["B", "8j", 0.1972, 0.3235, 0.3007], ["B", "8j", 0.2117, 0.0851, 0.5219], ["B", "8j", 0.2386, 0.1537, 0.325], ["C", "4i", 0.4482, 0, 0.5509]], "relaxed_in": "r²SCAN", "starting_structure": "a guess, made by putting other elements into another crystal's structure, and relaxing or resizing it with learned potentials"}, "ground_state": {"method": "r²SCAN", "program": "dft", "energy_above_hull_meV_per_atom": 0, "band_gap_eV": 1.12, "magnetic_order": "none"}, "notes_on_the_results": {"notes": ["With 2% less and more volume (steps of 0.02 in ln V), and the shape and atoms relaxed, the pressure changes by +3.81 and −3.53 GPa, which is a bulk modulus of 184 GPa. Each 1% of volume changes a by 0.35%, b by 0.33% and c by 0.34%, and the angles too.", "The r²SCAN gap changes by +8 meV when squeezed and by −9 meV when stretched, so dE/d ln V is −0.41 eV and dE/dP is 2.2 meV per GPa.", "The least direct gap changes by +5 meV when squeezed and by −6 meV when stretched, so its dE/d ln V is −0.26 eV and its dE/dP is 1.4 meV per GPa.", "A slope of under 1 eV in the volume is within the method's error, so even its sign is unsure."]}, "run_times": {"this_property": ["r²SCAN relaxation in a fixed cell, 7 runs (48 atoms, 105 k-points): from 23 s (3 steps) to 44 s (5 steps) on 16 vCPUs (AMD EPYC), summing to 4.2 min.", "r²SCAN single point with band energies, 3 runs (48 atoms, 24 k-points, bands at 31 k-points): 13 to 18 s each on 16 vCPUs (AMD EPYC), summing to 45 s.", "Together these used 78 vCPU-minutes."]}}